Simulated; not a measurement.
{"formula": "Mg4NiRh", "space_group": "I422", "property": "optical response and colour of a metal", "method": {"name": "r²SCAN", "program": "dft", "known_error": "In our tests on 21 metals, its reflectance near 633 nm missed the measured one by 4 percentage points in the median, but by 19 to 28 in copper, TiN and AuAl₂, and in an earlier test by 38 in VN."}, "notes": ["The spectrum is that of independent particles, without local fields or spin–orbit coupling. The free electrons' damping isn't calculated, but taken as 0.1 eV. The transitions between bands are smeared by 0.1 eV, and their lifetimes, which would smooth peaks and dips, are left out.", "A reflectance is a flat surface's at normal incidence, and the colour is that of its mirror reflection in daylight. They and ε are means over polarisations. The film is free-standing and has that mean ε, and the sunlight is AM1.5G. The sphere is far smaller than the wavelength, and a value for a range is a mean over photon energy. The dip is the lowest clear local minimum from 390 to 750 nm, and its place is only rough.", "The lowest plasmon is taken as the first energy at which ε₁ rises through zero with an ε₂ under 2, or under 5 if that zero is sharp. The strongest peak of energy loss can lie far higher. Over 8 eV ε₁ often grazes zero, so the plasmon can be many eV wide, and another zero could have counted. Its energy hasn't been tested against measurement."], "structure": {"cell": {"a": 6.177, "c": 5.534}, "sites": [["Mg", "8j", 0.3182, 0.8182, 0.25], ["Ni", "2a", 0, 0, 0], ["Rh", "2b", 0, 0, 0.5]], "relaxed_in": "r²SCAN", "starting_structure": "a calculated one, made by putting other elements into a structure from the Materials Project or the Crystallography Open Database and relaxing it with the learned potential PET-OMat"}, "values": {"unscreened_plasma_energy_of_free_electrons_eV": 5.66, "least_unscreened_plasma_energy_over_polarisations_eV": 4.5, "polarisation_of_plasmon_and_onset": "across c", "lowest_plasmon_eV": 9.37, "interband_onset_eV": null, "reflectance_percent": {"450 nm": 49, "550 nm": 52, "633 nm": 55, "650 nm": 56}, "permittivity_at_633_nm": {"ε1": -4.0, "ε2": 12}, "dip_in_reflectance": {"wavelength_nm": 440, "reflectance_percent": 49}, "interband_ε2": {"0.5 eV": 35, "0.75 eV": 20, "1 eV": 22, "1.25 eV": 16, "1.5 eV": 15, "2 eV": 12, "3 eV": 13, "5 eV": 3.7}, "plasmonic_quality_−ε1/ε2_at_633_nm": 0.33, "colour_CIELAB": {"L*": 78, "a*": 0, "b*": 3, "C*": 3}, "sunlight_absorbed_by_an_opaque_piece_percent": 37, "daylight_through_a_10_nm_film_percent": 33, "width_of_hyperbolic_range_eV": 0.0, "absorption_of_a_small_sphere_in_water_um2_per_um3": {"400 to 700 nm": 20, "700 to 1350 nm": 6.5}, "mean_interband_ε2_from_800_to_2500_nm": 20}, "ground_state": {"method": "r²SCAN", "program": "dft", "energy_above_hull_meV_per_atom": 16, "magnetic_order": "none"}, "notes_on_the_results": {"notes": ["The free electrons' plasma energy is 5.66 eV (6.2 across c and 4.5 along c). The plasmon is given for light polarised across c, where the crystal conducts best. With the transitions between bands, the lowest plasmon lies at 9.37 eV, where that polarisation's ε₁ rises through zero and ε₂, with the free electrons' part, is 1.2.", "For light polarised across c, the ε₂ of the transitions between bands is already over 1 at 0.3 eV, the lowest energy that is looked at, so no onset is given. A clear window, in which it stays under 1 just above the plasmon, is looked for only where the plasmon lies under 5 eV.", "At 633 nm, by axis, ε is −7.9 + 13i across c and 3.7 + 12i along c. Depending on the polarisation, it reflects 62% across c and 40% along c, a contrast of 22 points.", "The absorption of a small sphere of it in water has no strong, clear peak between 0.5 and 5 eV, but rises to 138 μm² per μm³ by 5 eV. The sphere's plasmon needs ε₁ near −3.5 and a small ε₂.", "From 1.47 eV to 2.86 eV, ε₁ is negative for one polarisation and positive for another, and that is the widest of several such stretches. But to count as hyperbolic it has to be larger in size than ε₂ in both, and no such range is 0.05 eV wide. Within that stretch it comes nearest at 2.12 eV, where ε is −6.9 + 12i across c and 6.5 + 13i along c."]}, "run_times": {"this_property": ["r²SCAN single point with independent-particle optics (6 atoms, 576 k-points, 288-point k-mesh for the optics, 80 bands, k·p interpolation between the k-points): 54 s on 4 vCPUs (AMD EPYC)."]}}